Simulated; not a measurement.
{"formula": "Ba2WMoO8", "space_group": "I-4", "property": "band gap under pressure", "method": {"name": "r²SCAN, from cells of slightly less and more volume with the shape and atoms relaxed, at 0 K", "program": "dft", "known_error": "In our tests of r²SCAN on nine mostly stiff crystals without moments, the gap's dE/d ln V was on average 1.0 eV from the measured one and its dE/dP 7 meV per GPa, though a soft crystal's error per GPa can be many times that."}, "notes": ["The slopes leave out spin–orbit coupling, which can change them.", "The remaining notes are on the crystal's structure and ground state.", "In a wide-gap oxide of Ti, V, Nb, Ta, Mo or W, the gap in r²SCAN is typically 0 to 15% below the measured edge of absorption, by our tests."], "caution": "Some of these results are doubtful; see the notes after them.", "values": {"gap_slope_with_pressure_meV_per_GPa": -10.0, "gap_slope_with_log_volume_eV": 0.63, "least_direct_gap_slope_with_log_volume_eV": -0.04, "hydrostatic_bulk_modulus_GPa": 63.1}, "structure": {"cell": {"a": 5.63, "c": 12.722}, "sites": [["Ba", "2a", 0, 0, 0], ["Ba", "2c", 0, 0.5, 0.25], ["W", "2b", 0, 0, 0.5], ["Mo", "2d", 0, 0.5, 0.75], ["O", "8g", 0.1229, 0.2697, 0.8279], ["O", "8g", 0.1229, 0.7676, 0.4218]], "relaxed_in": "r²SCAN", "starting_structure": "a guess, made by putting other elements into another crystal's structure, and relaxing or resizing it with learned potentials"}, "ground_state": {"method": "r²SCAN", "program": "dft", "energy_above_hull_meV_per_atom": 0, "band_gap_eV": 4.62, "band_gap_with_spin_orbit_eV": 4.6, "magnetic_order": "none"}, "notes_on_the_results": {"notes": ["With 2% less and more volume (steps of 0.02 in ln V), and the shape and atoms relaxed, the pressure changes by +1.32 and −1.20 GPa, which is a bulk modulus of 63.1 GPa. Each 1% of volume changes a by 0.28% and c by 0.44%.", "The r²SCAN gap changes by −13 meV when squeezed and by +13 meV when stretched, so dE/d ln V is 0.63 eV and dE/dP is −10.0 meV per GPa.", "The least direct gap changes by +1 meV when squeezed and by 0 meV when stretched, so its dE/d ln V is −0.04 eV and its dE/dP is 0.6 meV per GPa.", "A slope of under 1 eV in the volume is within the method's error, so even its sign is unsure."]}, "run_times": {"this_property": ["r²SCAN relaxation in a fixed cell, 7 runs (12 atoms, 200 k-points): from 8 s (1 step) to 14 s (4 steps) on 16 vCPUs (AMD EPYC), summing to 73 s.", "r²SCAN single point with band energies, 3 runs (12 atoms, 4×4×4 k-mesh): from 15 s (bands at 24 k-points) to 19 s (bands at 44 k-points) on 4 vCPUs (AMD EPYC), summing to 52 s.", "Together these used 23 vCPU-minutes."]}}